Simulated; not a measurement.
{"formula": "TlLaGeS4", "space_group": "P2_1/m", "property": "refractive index and optical absorption", "method": {"name": "r²SCAN+rVV10 by independent particles, moved to HSE06's gap, without excitons, local fields, phonons or spin–orbit coupling", "program": "dft", "known_error": "In our tests on 54 crystals with direct gaps over 1.2 eV, it missed the refractive index measured below the gap by 3% on average, while Abbe numbers were about a quarter too high, and absorption near the edge was often only half the measured."}, "notes": ["If p, d or f levels of Tl form a band edge, spin–orbit coupling mixes them, which can brighten a weak or forbidden transition, though not one that parity forbids, and can shrink the spread between polarisations. r²SCAN+rVV10 misplaces the f levels of La, so the transitions from or to them are unreliable.", "The onsets share the error of HSE06's gap. In our tests on 150 semiconductors to which it gave 1 to 4 eV, HSE06 missed the measured gap by 0.3 eV on average, and was up to about 1 eV too narrow in ionic ones.", "Coordinates of k are in the reciprocal axes of the conventional cell.", "The remaining notes are on the crystal's structure and ground state.", "The gap in r²SCAN+rVV10 is typically 20 to 30% too narrow, by our tests."], "caution": "Some of these results are doubtful; see the notes after them.", "values": {"refractive_index_at_long_wavelengths": 2.45, "electronic_permittivity": 5.99, "refractive_index_at_589_nm": 2.58, "refractive_index_at_589_nm_by_polarisation": {"at 41° from a": 2.55, "along b": 2.56, "at 23° from c": 2.63}, "birefringence_at_long_wavelengths": 0.071, "birefringence_at_589_nm": 0.079, "abbe_number": 14, "onset_of_direct_absorption_at_1_per_μm_eV": 3.42, "onset_above_band_gap_eV": 0.53, "onset_of_direct_absorption_at_10_per_μm_eV": 3.94, "direct_absorption_at_589_nm_per_μm": 0, "efficiency_of_an_ideal_solar_cell_0.5_μm_thick_by_direct_absorption_percent": 2.0}, "structure": {"cell": {"a": 6.663, "b": 6.61, "c": 8.598, "beta": 107.6}, "sites": [["Tl", "2e", 0.2347, 0.25, 0.4331], ["La", "2e", 0.2623, 0.25, 0.9426], ["Ge", "2e", 0.713, 0.25, 0.8089], ["S", "2e", 0.9032, 0.25, 0.0716], ["S", "2e", 0.909, 0.25, 0.6462], ["S", "4f", 0.5054, 0.0092, 0.2285]], "relaxed_in": "r²SCAN+rVV10", "starting_structure": "a calculated one from the Alexandria database"}, "ground_state": {"method": "r²SCAN+rVV10", "program": "dft", "energy_above_hull_meV_per_atom": 0, "magnetic_order": "none"}, "notes_on_the_results": {"notes": ["Every transition is moved up by 0.63 eV, which makes the least direct gap 3.05 eV, as in HSE06. The band gap in HSE06 is 2.89 eV, and without phonons nothing is absorbed between the two.", "The transition across r²SCAN+rVV10's least direct gap, at a point near k = (0.07, 0, −0.07), is weak: its Kane energy 2|p|²/m is 0.18 eV, as a mean over polarisations. The first transition at that point whose mean Kane energy is 1 eV or more lies 1.65 eV higher.", "Direct absorption that is under 1 per μm, but can still matter in a thick piece, begins at the least direct gap of 3.05 eV.", "Some polarisation reaches 1 per μm at 3.14 eV, and at 3.58 eV all of them do, a spread of 0.43 eV. The first polarisation lies along b and the last at 19° from a, 90° apart.", "Up to 10 eV, the mean ε₂, smoothed by 0.1 eV, has a peak of 11 at 5.7 eV.", "Sunlight (AM1.5G) offers 2.5 mA/cm² above the band gap of 2.89 eV, of which a film 500 nm thick on a mirror, with no reflection at its front, absorbs 0.9 by direct transitions. With only the radiative loss of a perfect absorber with that gap, a film's efficiency would be 2.0%.", "Spin–orbit coupling, which is left out, narrows the least direct gap by 0.06 eV, and may move the onsets by as much."]}, "run_times": {"this_property": ["HSE06 single point with band energies (14 atoms, 24 k-points, bands at 7 k-points): 16 s on 16 vCPUs (AMD EPYC).", "r²SCAN+rVV10 single point with independent-particle optics (14 atoms, 54 k-points, 152 bands, k·p interpolation between the k-points): 1.8 min on 4 vCPUs (Intel Xeon).", "r²SCAN+rVV10 single point with independent-particle optics (14 atoms, 54 k-points, 1 k-point for the optics, 49 empty bands): 46 s on 4 vCPUs (Intel Xeon).", "Together these used 15 vCPU-minutes."]}}